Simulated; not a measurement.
{"property": "formation energy and charge levels of a defect in a 2D semiconductor or insulator", "host": "monolayer WS₂ (2H)", "formula": "WS2", "defect": "C on a site of S", "symbol": "C_S", "series": ["Atoms on a site of S, in monolayer WS₂, with what is put in changing", "Monolayers with C on the site of an anion, with the host changing", "C_S in monolayer WS₂, with the biaxial strain changing"], "method": "Plane-wave PAW DFT in our DFT code, on a free-standing monolayer that repeats only in its plane, with no symmetry and no vibrations. r²SCAN+rVV10 made 63 rough relaxations in a cell of 48 sites at one k-point, from different sites, remade bonds, random moves and net spins, and from the lowest neutral shapes among 120 relaxations in the learned potential PET-MAD and in another. r²SCAN+rVV10 relaxed the lowest few at each charge in the main cell of 108 sites at Γ, and HSE06, which has no dispersion here, relaxed the lowest few of those, and each charge's shape at the next. r²SCAN+rVV10 also tried HSE06's lowest. rev-vdW-DF2 relaxed only r²SCAN+rVV10's lowest, or failing that HSE06's. Each of these three functionals has its own lattice, which is held. Forces were brought under 0.025 eV/Å. The charges from −2 to +2 were tried. The screened hybrid is a single point on HSE06's structure. It is r²SCAN with a share of exact exchange that follows the sheet's calculated screening, from 7% at short range to 100% at long range. Spin–orbit coupling is only in the values that name it, which are single points with any moment along the normal. Each listed charge's lowest state in the main cell was tested by our DFT code's search for lower electronic states. A charged cell is corrected to a lone defect by our own form of the dielectric-slab correction (after Komsa and others, Phys. Rev. X 4, 031044), with r²SCAN+rVV10's static polarisabilities and the far atoms' potentials. The large cell has 243 sites.", "lab_check_and_known_error": "This kind missed its lab check for levels, sites and ionisation energies, and passed it for the type of doping. The levels were measured by tunnelling in Mo and W dichalcogenides on substrates, while these sheets are free, and are themselves uncertain by 0.1 to 0.35 eV. With spin–orbit shifts added, HSE06's one-electron levels missed 21 measured depths by 0.30 eV on average (14% of the gap, against a mark of 10%), mostly by being shallower, and ordered 87% of clearly different pairs rightly. Its charge transition levels missed 12 by 0.29 eV (15%), the screened hybrid's by 0.27 (14%), and both ordered only 55% rightly. HSE06 had the measured type of doping in 24 of 26 cases, and the site, shape or spin in 10 of 14, some of them measured on thicker crystals, and two hosts' ionisation energies missed by 3% on average. Before doubtful measurements were set aside those were 25 of 29, 10 of 15 and, for three hosts, 6%. No formation energy was checked against a measurement. In r²SCAN+rVV10, and mostly in Mo and W dichalcogenides, a cell about twice as large moved formation energies and levels by 0.02 eV on average (under 1% of the mean energy or gap), though a shallow carrier's can move by 0.2. In that functional VASP repeated 49 formation energies to 0.02 eV on average (0.7% of their mean size), and 99 levels to under 0.01 eV (0.3% of the gap). In 59 cases from across this kind, a search with three times the starts found an HSE06 state that was over 0.1 eV lower (4% of a typical gap) at 10 of 195 charges, by up to 0.85 eV, though at none in a Mo or W dichalcogenide.", "definitions": "A defect counts as named while its guests stay near their sites and no other atom leaves its own by most of a bond. Other defects of the same atoms, such as swaps, weren't searched in full. Charge transition levels are thermodynamic, between the lowest shapes and spins found at each charge, and include the weakly screened energy of charging a sheet in vacuum. Of the band gaps, only the screened hybrid's and G₀W₀'s have that energy too, so a level just beyond another method's edge (a negative depth) can be inside a free sheet's gap. The screened hybrid's depths can be a few tenths of an eV too large, as its gap is mostly wider than G₀W₀'s and lacks spin–orbit coupling. A substrate or a dielectric would narrow the gap, and make donors and acceptors shallower. A carrier spreads over the cell if its mean weight on the outer half of the atoms is over 60% of that on all. A charge that is only such a carrier isn't counted, and a method that doesn't hold a charge has no value for its levels. A defect that is positive at mid-gap acts as a donor, and one that is negative as an acceptor, while a neutral one may still be a deep trap. There two charges are given where a level lies within 0.1 eV, and a neutral defect's spread carrier counts as given up. The screening length is 2π times the in-plane polarisability. One-electron levels are Kohn–Sham eigenvalues above that method's valence band, aligned by the far atoms with no charge correction. They're among the ten bands on either side of the last filled one, less those that spread over the cell. Without spin or spin–orbit coupling each holds two electrons. HSE06's solid reservoirs have r²SCAN+rVV10's cells, which are scaled to its own minimum unless they hold layers, chains or molecules. In a limit that is rich in one of the host's elements, the monolayer sets the other's, and no further compound is considered. A method in which the monolayer is unstable against its elements has no such limits. Heights count from the bent sheet, and nearest atoms are in Å from the defect's middle, with z along the normal. Moments are Hirshfeld's. A small v is a vacancy.", "notes": ["At the charge +2, r²SCAN+rVV10 didn't hold a further hole at the defect.", "At the charge +1, HSE06 didn't hold a further hole at the defect.", "In HSE06 the level to the charge -2 lies well inside the conduction band, and isn't listed."], "host_values": {"lattice_constants_Å": {"HSE06": [3.159], "r²SCAN+rVV10": [3.17], "rev-vdW-DF2": [3.173]}, "bonds_in_HSE06_Å": {"W–S": [2.4]}, "band_gap_eV": {"HSE06": 2.36, "screened hybrid": 2.93, "r²SCAN+rVV10": 1.97, "rev-vdW-DF2": 1.86, "r²SCAN+rVV10 with spin–orbit coupling": 1.71, "G₀W₀ from r²SCAN, on HSE06's structure": 2.7}, "valence_band_from_the_vacuum_eV": {"HSE06": -6.11, "screened hybrid": -6.43, "r²SCAN+rVV10": -5.95, "rev-vdW-DF2": -5.93, "r²SCAN+rVV10 with spin–orbit coupling": -5.72}, "static_screening_length_in_r²SCAN+rVV10_Å": 37.7, "formation_energy_eV_per_formula_unit": {"HSE06": -2.74, "r²SCAN+rVV10": -2.55, "rev-vdW-DF2": -2.49}}, "formation_energy_when_neutral_eV": {"from graphite and α-S": {"HSE06": 3.96, "r²SCAN+rVV10": 3.81, "rev-vdW-DF2": 3.65, "r²SCAN+rVV10 in the large cell": 3.8}, "on the two limits": "They are lower bounds, since a guest's own compounds with the host's elements may form first, which can raise them by several eV.", "W-rich, with C from graphite": {"HSE06": 2.59, "r²SCAN+rVV10": 2.53, "rev-vdW-DF2": 2.41}, "S-rich, with C from graphite": {"HSE06": 3.96, "r²SCAN+rVV10": 3.81, "rev-vdW-DF2": 3.65}}, "charge_with_the_Fermi_level_at_mid_gap": {"HSE06": "0", "screened hybrid": "0", "r²SCAN+rVV10": "0", "rev-vdW-DF2": "0"}, "charges_stable_within_the_gap": {"HSE06": [0, -1], "screened hybrid": [0, -1]}, "charge_transition_levels": [{"transition": "(0/-1)", "from_the_vacuum_eV": {"HSE06": -4.7, "screened hybrid": -4.76, "r²SCAN+rVV10": -4.71, "rev-vdW-DF2": -4.68, "r²SCAN+rVV10 with spin–orbit coupling": -4.71, "r²SCAN+rVV10 in the large cell": -4.71}, "above_the_valence_band_eV": {"HSE06": 1.42, "screened hybrid": 1.67, "r²SCAN+rVV10": 1.24, "rev-vdW-DF2": 1.25, "r²SCAN+rVV10 with spin–orbit coupling": 1.02, "r²SCAN+rVV10 in the large cell": 1.24}, "below_the_conduction_band_eV": {"HSE06": 0.94, "screened hybrid": 1.25, "r²SCAN+rVV10": 0.73, "rev-vdW-DF2": 0.62, "r²SCAN+rVV10 with spin–orbit coupling": 0.7, "r²SCAN+rVV10 in the large cell": 0.73}}], "agreement_of_the_methods": "HSE06, r²SCAN+rVV10 and rev-vdW-DF2 agree on the sign of the formation energy from the elements, and span 0.31 eV, or 8% of the largest. HSE06, screened hybrid, r²SCAN+rVV10 and rev-vdW-DF2 agree on its charge at mid-gap. From the vacuum, the 4 functionals' (0/-1) levels span 0.08 eV, or 3% of HSE06's gap.", "states": [{"charge": 0, "method": "HSE06", "net_spin_μB": 0, "structure": "One C lies 0.71 Å inwards from a site of S, with 3 W at 2.02 Å.", "Bader_charges_e": ["C -1.02"], "one_electron_levels_in_the_gap_eV": {"HSE06": ["1.44: empty, 37% on S, 32% on W, 31% on C"], "r²SCAN+rVV10 with spin–orbit coupling": ["0.81 (×2): empty"]}, "nearest_atoms": ["C 0.00 0.00 0.79", "W 0.00 -1.81 -0.09", "W 1.57 0.90 -0.09", "W -1.57 0.90 -0.09", "S 0.00 0.00 -1.73", "S -3.12 -0.01 1.50", "S -1.55 2.71 1.50", "S 1.57 -2.70 1.50", "S 3.12 -0.01 1.50", "S 1.55 2.71 1.50", "S -1.57 -2.70 1.50"]}, {"charge": -1, "method": "HSE06", "net_spin_μB": 1, "structure": "One C lies 0.56 Å inwards from a site of S, with 3 W at 2.05 Å.", "largest_moments_μB": ["C 0.50", "S 0.06"], "Bader_charges_e": ["C -1.07"], "one_electron_levels_in_the_gap_eV": {"HSE06": ["0.73: up, filled, 40% on W, 34% on S, 26% on C", "2.12: down, empty, 37% on S, 35% on W, 28% on C"], "r²SCAN+rVV10 with spin–orbit coupling": ["0.54: filled", "1.47: empty"]}, "charge_correction_eV": 0.79, "nearest_atoms": ["C 0.00 0.00 0.94", "W 0.00 -1.77 -0.09", "W -1.53 0.88 -0.09", "W 1.53 0.88 -0.09", "S 0.00 0.00 -1.75", "S -3.10 0.00 1.51", "S -1.55 2.69 1.51", "S 1.55 -2.69 1.51", "S 3.10 0.00 1.51", "S 1.55 2.69 1.51", "S -1.55 -2.69 1.51"]}], "run_times": ["r²SCAN+rVV10 single point in our DFT code (48 atoms): 13 s on 4 vCPUs (AMD EPYC).", "r²SCAN+rVV10 rough relaxations of the search, up to eight in turn, in our DFT code, 14 runs (48 atoms): 26 to 542 s each on 4 vCPUs (AMD EPYC, Intel Xeon).", "relaxations with a learned potential, and not DFT (48 atoms): 8 s on one shared H100.", "relaxations with the learned potential PET-MAD, and not DFT (48 atoms): 375 s on 16 vCPUs (AMD EPYC).", "r²SCAN+rVV10 single point in our DFT code, 5 runs (108 atoms): 21 to 50 s each on 16 vCPUs (AMD EPYC).", "r²SCAN+rVV10 relaxation in our DFT code, 7 runs (108 atoms): 30 to 98 s each on 16 vCPUs (AMD EPYC, Intel Xeon).", "HSE06 single point in our DFT code (108 atoms): 15 s on one H200.", "HSE06 relaxation in our DFT code, 2 runs (108 atoms): 12 to 18 s each on one H100.", "HSE06 relaxation in our DFT code, 4 runs (108 atoms): 11 to 19 s each on one H200.", "HSE06 search for a lower electronic state in our DFT code, 2 runs (108 atoms): 30 to 38 s each on one H200.", "r²SCAN+rVV10 search for a lower electronic state in our DFT code, 3 runs (108 atoms): 97 to 197 s each on 16 vCPUs (AMD EPYC).", "screened hybrid single point in our DFT code (108 atoms): 20 s on one H200.", "screened hybrid single point with a search for a lower electronic state in our DFT code, 3 runs (108 atoms): 36 to 64 s each on one H200.", "rev-vdW-DF2 single point in our DFT code (108 atoms): 19 s on 16 vCPUs (AMD EPYC).", "rev-vdW-DF2 relaxation with a search for a lower electronic state in our DFT code, 3 runs (108 atoms): 37 to 98 s each on 16 vCPUs (AMD EPYC).", "r²SCAN+rVV10 spin–orbit single point in our DFT code (108 atoms): 9 s on one H200.", "r²SCAN+rVV10 spin–orbit single point with a search for a lower electronic state in our DFT code (108 atoms): 20 s on one H100.", "r²SCAN+rVV10 single point in our DFT code (243 atoms): 12 s on one H100.", "r²SCAN+rVV10 relaxation in our DFT code, 2 runs (243 atoms): 16 to 21 s each on one H200.", "r²SCAN+rVV10 spin–orbit single point with a search for a lower electronic state in our DFT code, 2 runs (108 atoms): 24 s each on one H200.", "r²SCAN+rVV10 relaxation in our DFT code (243 atoms): 20 s on one H100.", "HSE06 search for a lower electronic state in our DFT code (108 atoms): 44 s on one H100."]}